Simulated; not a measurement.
{"film": "amorphous In–Ga oxide (In:Ga = 1:2)", "defect": "an oxygen vacancy", "method": "Plane-wave PAW DFT in VASP 6.6.1, with the potentials In_d, Ga_d_GW, Zn, O and H, at 450 eV, in a periodic amorphous cell of about 72 metal atoms, made self-consistent at the one k-point (¼, ¼, ¼). Each run begins with a rough one in PBEsol, which in a charged cell gives a BRMIX warning, as it starts from neutral atoms. Every run is a single point at a structure that r²SCAN relaxed in our DFT code, in a cell that a learned potential had quenched. A defect's structure is a minimum from a search about one site. It needn't be the lowest there, nor its charge the stable one. The cell has one defect for about 100 O, and a uniform background cancels any charge. Its O are matched to the perfect film's by the least movement, which also names any vacant site, and a distance from the defect is from the nearest of that site and its H. The O K edge is the absorption of X-rays by one O's 1s electron, in the dipole approximation, as the mean of three polarisations. The cell is made self-consistent, without spin, with a whole 1s electron or half of one taken from that O and from the cell, in the meta-GGA r²SCAN or LAK. With that density held, the empty levels are found at four special k-points. A line's energy is its level, plus the cost in total energy of the whole hole in the same functional, plus one constant for each method, which puts crystalline ZnO's highest peak at 537.6 eV, the median of seven published spectra, which span 1.1 eV. Lines are Gaussians, 1 eV wide at half height, and there are no vibrations or excitations of a second electron. Everything is for 528 to 548 eV. The edge is where the cross-section first reaches 0.25 Mb, the mean energy is weighted by it, and a peak is a maximum that stands out by 3% of the highest. An initial-state shift is the depth of r²SCAN's 1s level with no hole, less the mean in the perfect cell. For that, the levels of the half of the atoms that lie furthest from the defect are aligned with the perfect cell's. The O is the hydroxyl's, or at a vacancy the one within 4 Å whose level the vacancy changes most, up or down. It's compared with the O at the same site of the perfect film. A film's spectrum would be the mean over all its O. In, Ga and Zn count as bonded to O within 2.65, 2.35 and 2.5 Å, and to H within 2.45, 2.2 and 2.25, and H to O within 1.3.", "film's_making": "The film is modelled by 8 cubic, periodic and stoichiometric cells of 180 atoms, with no surface and no hydrogen of their own. A learned potential cooled each from a melt, at 10 K/ps from 1,900 to 700 K, at no pressure. r²SCAN relaxed the cells to zero pressure, though a cube keeps a shear stress of about 1 GPa, and aged them: it put a vacancy (neutral, and +2) or a proton at each O, or a hydride beside each metal atom, relaxed, undid that and relaxed again, and kept any form that was over 0.04 eV lower with no O–O or metal–metal bond. A wider search can still find lower ones. A sputtered or ALD film isn't made so, and its structure may differ.", "known_errors": "At three sites in r²SCAN with a whole hole, a 3×3×3 mesh in place of the four k-points changed the cross-section by 1% on average, and moved the edge and peaks by at most 0.1 eV, though a faint peak can come or go. No larger cell was tried, and no second code has repeated a spectrum.", "lab_check": "Six measured peaks of crystalline β-Ga₂O₃, In₂O₃ and Mg(OH)₂ were compared with our nearest ones. On the scale that we had fixed beforehand, from the highest peaks of ZnO and MgO, r²SCAN's with a whole hole were 1.0 eV off on average, or 30% of the peaks' spacing, which misses our bar of 15%. That matched different peaks of MgO, so after seeing the spectra we set the scale here on ZnO alone. On it the miss is 0.5 eV (15%) with a whole hole in either functional, which is no fresh test. Half a hole does as well on the oxides, but gives no separate first peak in the hydroxide. The heights weren't checked, and we found no measured spectrum of a film like these or of a defect.", "series": "O K edges: oxygen vacancies in amorphous In–Ga oxide (In:Ga = 1:2)", "cell": {"name": "cell 2, site 159", "atoms_with_no_defect": "In24 Ga48 O108", "side_Å": 13.1, "film's_density_g/cm³": 5.82}, "charge": "0", "metals_about_the_vacant_site_in_the_perfect_film": "In4", "atoms_within_4_Å_of_the_defect_or_described_below,_by_their_numbers_in_this_cell,_xyz_in_Å": "the vacant site: 0.00 0.00 0.00; In 17: 1.36 0.30 -1.31; O 79: -1.74 1.01 0.29; In 20: 0.07 2.02 0.70; In 22: -1.56 -0.07 -1.48; O 138: 2.17 -0.51 1.66; O 104: -0.34 -1.89 -2.17; O 75: -0.20 0.82 -2.84; O 146: -2.41 -1.87 -0.73; O 133: -0.96 -1.30 2.80; O 142: 0.84 -3.04 0.83; Ga 43: 2.44 -2.07 0.69; O 82: 2.69 -1.54 -1.10; O 96: 2.99 1.49 -0.64; O 100: 1.67 2.47 1.88; In 15: 1.02 -0.93 3.37; In 6: -1.16 -3.03 1.69; Ga 26: -2.84 1.71 1.56; O 105: -1.31 2.38 2.56; In 23: 3.42 1.19 1.35; O 167: -0.47 3.85 -0.37", "O": "atom 146", "is": "the most changed O within 4 Å", "neighbours_(and_how_many_O_each_metal_has)": "Ga at 1.85 Å (4 O), Ga at 1.98 Å (5 O), In at 2.13 Å (5 O)", "from_the_defect_Å": 3.13, "in_the_perfect_film": "Ga at 1.92 Å (4 O), In at 2.11 Å (5 O), In at 2.14 Å (6 O), Ga at 2.23 Å (6 O)", "moved_from_there_Å": 0.36, "initial-state_shift_in_r²SCAN_eV": -0.14, "of_which_the_change_from_the_perfect_film_eV": -0.47, "absorption_in_the_perfect_film": {"cross-section_in_Mb_at_every_0.5_eV_from_528_eV": {"r²SCAN, whole hole": "0.00 0.00 0.00 0.00 0.00 0.00 0.02 0.05 0.14 0.35 0.71 1.03 1.08 0.89 0.66 0.55 0.55 0.60 0.76 0.92 1.08 1.10 0.92 0.71 0.60 0.55 0.50 0.45 0.42 0.39 0.34 0.32 0.31 0.35 0.39 0.37 0.34 0.34 0.35 0.37 0.36", "r²SCAN, half a hole": "0.00 0.00 0.00 0.00 0.00 0.01 0.04 0.09 0.19 0.37 0.67 1.00 1.11 0.92 0.68 0.58 0.56 0.66 0.77 0.96 1.18 1.25 1.12 0.99 0.91 0.81 0.69 0.62 0.57 0.49 0.40 0.36 0.39 0.45 0.44 0.41 0.40 0.41 0.42 0.41 0.40", "LAK, whole hole": "0.00 0.00 0.00 0.00 0.00 0.00 0.02 0.06 0.15 0.37 0.71 1.00 1.03 0.84 0.64 0.57 0.55 0.60 0.73 0.85 1.03 1.04 0.86 0.67 0.57 0.53 0.49 0.43 0.40 0.39 0.36 0.33 0.32 0.34 0.37 0.36 0.34 0.34 0.35 0.36 0.36"}, "peaks_in_eV_(and_Mb)": {"r²SCAN, whole hole": "533.8 (1.10), 538.3 (1.12), 545.0 (0.39)", "r²SCAN, half a hole": "533.9 (1.12), 538.4 (1.25), 544.7 (0.45)", "LAK, whole hole": "533.8 (1.06), 538.3 (1.07), 545.0 (0.37)"}, "edge_eV": {"r²SCAN, whole hole": 532.31, "r²SCAN, half a hole": 532.21, "LAK, whole hole": 532.26}, "mean_energy_eV": {"r²SCAN, whole hole": 538.72, "r²SCAN, half a hole": 539.0, "LAK, whole hole": 538.73}}, "absorption_with_the_defect": {"cross-section_in_Mb_at_every_0.5_eV_from_528_eV": {"r²SCAN, whole hole": "0.00 0.00 0.00 0.00 0.00 0.00 0.02 0.09 0.27 0.55 0.86 0.98 0.83 0.63 0.51 0.52 0.58 0.64 0.70 0.83 0.99 1.05 0.97 0.78 0.59 0.46 0.39 0.38 0.43 0.49 0.46 0.39 0.39 0.42 0.38 0.36 0.34 0.34 0.38 0.44 0.44", "r²SCAN, half a hole": "0.00 0.00 0.00 0.00 0.00 0.01 0.06 0.16 0.32 0.57 0.81 0.91 0.83 0.66 0.57 0.59 0.61 0.63 0.74 0.89 1.02 1.12 1.16 1.10 0.91 0.66 0.51 0.51 0.59 0.60 0.52 0.49 0.51 0.47 0.44 0.41 0.38 0.41 0.47 0.49 0.48", "LAK, whole hole": "0.00 0.00 0.00 0.00 0.00 0.00 0.02 0.10 0.28 0.55 0.87 0.96 0.79 0.61 0.51 0.53 0.58 0.60 0.65 0.79 0.95 1.00 0.91 0.74 0.58 0.46 0.39 0.37 0.42 0.48 0.46 0.39 0.39 0.41 0.37 0.34 0.34 0.33 0.39 0.43 0.43"}, "peaks_in_eV_(and_Mb)": {"r²SCAN, whole hole": "533.4 (0.98), 538.4 (1.06), 542.6 (0.49), 544.5 (0.42)", "r²SCAN, half a hole": "533.5 (0.91), 539.0 (1.16), 542.2 (0.61)", "LAK, whole hole": "533.3 (0.97), 538.4 (1.00), 542.6 (0.49), 544.4 (0.41)"}, "edge_eV": {"r²SCAN, whole hole": 531.95, "r²SCAN, half a hole": 531.8, "LAK, whole hole": 531.93}, "mean_energy_eV": {"r²SCAN, whole hole": 538.87, "r²SCAN, half a hole": 539.11, "LAK, whole hole": 538.87}}, "change_from_the_perfect_film_eV": {"edge": {"r²SCAN, whole hole": -0.35, "r²SCAN, half a hole": -0.41, "LAK, whole hole": -0.33}, "mean energy": {"r²SCAN, whole hole": 0.15, "r²SCAN, half a hole": 0.12, "LAK, whole hole": 0.14}}, "run_times": ["r²SCAN ground state, with core levels and field gradients, in VASP, 2 runs (179 to 180 atoms): 645 to 780 s each on 16 vCPUs (AMD EPYC, Intel Xeon).", "r²SCAN single point with a core hole, and its absorption at that density, in VASP, 2 runs (179 to 180 atoms): 2,604 to 2,842 s each on 16 vCPUs (AMD EPYC).", "r²SCAN single point with half a core hole, and its absorption at that density, in VASP, 2 runs (179 to 180 atoms): 2,462 to 3,484 s each on 16 vCPUs (AMD EPYC, Intel Xeon).", "LAK single point with a core hole, and its absorption at that density, in VASP, 2 runs (179 to 180 atoms): 2,705 to 2,727 s each on 16 vCPUs (AMD EPYC).", "LAK ground state, with core levels and field gradients, in VASP, 2 runs (179 to 180 atoms): 884 to 977 s each on 16 vCPUs (AMD EPYC, Intel Xeon)."]}